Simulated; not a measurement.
{"material": "amorphous Sn₆₅In₂₅Ga₁₀ oxide", "nominal_atomic_percent": {"Ga": 3.54, "In": 8.85, "O": 64.6, "Sn": 23.01}, "how_its_cells_were_made": "The learned potential PET-MAD-S 1.6 cooled 6 melts of about 100 atoms (starting temperature 3600 to 3900 K) at 78 to 85 K/ps, with its pressure corrected to DFT's, to 45% of their starting temperature, and then to 300 K in a few ps. VASP, in r²SCAN+rVV10 without spin, then relaxed each glass's atoms and volume at 0 K. Springs kept the hot anions from pairing. So fast a quench leaves more disorder than a real glass has, and the composition may really crystallise or unmix.", "cell": "Number 2 of 6. One cell's values scatter about the glass's.", "atoms_in_the_cell": {"Ga": 4, "In": 8, "O": 64, "Sn": 23}, "structure": {"method": "A learned potential's quench, last relaxed in r²SCAN+rVV10 by our DFT code.", "cubic_cell_side_angstrom": 10.716, "positions_angstrom": {"Ga": [[8.23, 3.84, 10.44], [5.65, 8.56, 3.52], [0.74, 7.14, 10.2], [8.48, 8.87, 4.83]], "In": [[2.75, 5.51, 7.3], [0.56, 9.06, 2.57], [0.42, 2.47, 1.58], [3.13, 0.07, 2.74], [4.03, 10.26, 7.98], [8.19, 8.82, 0.32], [6.12, 0.84, 4.84], [6.05, 5.92, 5.26]], "O": [[8.32, 4.26, 1.61], [10.5, 10.33, 8.37], [0.62, 7.97, 5.6], [1.38, 4.98, 5.68], [2.68, 9.24, 1.46], [6.83, 5.03, 10.4], [5.17, 9.01, 6.87], [0.91, 0.36, 1.39], [5.25, 1.17, 6.81], [7.03, 10.05, 1.58], [4.83, 2.46, 4.48], [5.98, 3.46, 8.02], [9.14, 0.0, 0.01], [10.31, 5.76, 0.07], [0.47, 4.56, 2.41], [2.68, 7.62, 6.96], [9.63, 5.68, 6.45], [10.48, 8.51, 0.61], [6.91, 6.65, 7.02], [4.6, 1.03, 9.35], [1.93, 6.62, 3.69], [8.25, 1.89, 7.51], [1.7, 8.77, 9.52], [2.74, 3.66, 3.29], [7.93, 7.02, 1.4], [2.14, 10.28, 7.07], [10.32, 0.53, 6.13], [2.43, 2.23, 6.21], [1.45, 5.69, 8.91], [7.35, 4.16, 5.6], [4.6, 8.9, 9.57], [8.92, 4.67, 8.67], [9.26, 1.86, 2.38], [7.17, 7.79, 4.2], [7.55, 7.76, 9.29], [4.29, 5.1, 2.02], [9.15, 5.22, 3.85], [0.17, 3.04, 7.81], [2.17, 6.71, 0.72], [4.22, 4.82, 5.85], [3.41, 3.58, 8.4], [4.69, 3.41, 0.16], [4.95, 10.25, 3.72], [10.36, 7.57, 8.65], [6.52, 2.37, 2.36], [1.78, 3.49, 0.21], [5.25, 7.84, 1.87], [0.97, 1.62, 3.61], [4.57, 7.41, 4.56], [4.86, 6.42, 10.58], [10.22, 7.34, 3.14], [1.73, 1.08, 9.42], [9.61, 9.9, 3.69], [7.62, 10.34, 5.57], [7.28, 2.2, 10.35], [10.16, 3.05, 5.17], [3.59, 1.66, 1.57], [6.36, 5.06, 3.27], [2.05, 9.61, 4.05], [9.03, 8.56, 6.65], [7.93, 1.89, 4.53], [9.9, 2.94, 10.56], [7.17, 10.42, 8.6], [4.6, 6.13, 8.13]], "Sn": [[4.43, 2.99, 6.53], [6.48, 1.57, 8.59], [9.52, 5.85, 1.93], [10.71, 6.19, 4.8], [2.72, 7.97, 4.97], [8.98, 3.68, 6.77], [8.72, 6.79, 7.86], [4.65, 3.15, 2.52], [7.82, 3.66, 3.57], [2.32, 5.34, 2.18], [7.81, 1.08, 1.21], [3.76, 8.0, 0.42], [0.94, 8.64, 7.52], [0.42, 10.28, 10.35], [1.45, 3.22, 4.75], [0.32, 4.19, 9.52], [8.68, 10.54, 7.3], [5.75, 7.79, 8.28], [3.24, 2.23, 10.23], [1.03, 1.24, 7.45], [9.78, 1.11, 4.27], [5.09, 4.69, 9.41], [6.15, 6.02, 1.43]]}}, "density": {"method": "The volume that VASP's r²SCAN+rVV10 gave after the learned potential's quench.", "known_error": "It was 4% from the measured density (root mean square) in 45 oxide glasses and dense films.", "g_per_cm3": 6.68}, "thermal_conductivity": {"method": "Calculated by the harmonic theory of Allen and Feldman, in r²SCAN+rVV10 without spin, by our plane-wave PAW DFT code. That relaxed the cell's atoms again at its volume, to 0.003 eV/Å, and found its force constants by perturbation theory, at 500 eV and Γ. They were interpolated to 4×4×4 wavevectors, with the long-ranged forces of the Born charges. A mode's diffusivity sums its couplings to the others by the heat flux, and we gave that sum's delta function a Gaussian's standard deviation of 1.1 meV, which is four spacings of the lower half of the modes. The modes have Bose–Einstein statistics, and the structure is frozen at every temperature. Anharmonicity, the long free paths of sound waves, any electrons' heat and a film's interfaces are left out.", "known_error": "It usually reads low, and it failed its check on films. For about 55 bulk oxide glasses at room temperature, it gave a median 0.8 of the measured value, and 0.65 to 1.1 for eight in ten. About a quarter of those were measured as diffusivities, which we multiplied by our own heat capacities. For 19 oxide and nitride films the median was 0.8 too, but that range was 0.5 to 1.6, and it predicted the changes between one laboratory's films no better than assuming none. In–Zn and In–Ga–Zn oxides read 0.45 to 0.75, and no oxide of Hf or Zr could be checked. Other temperatures are nearly unchecked, and the cold values can be much lower still, as Si₃N₄'s was at 100 K.", "at_300_k_w_per_m_k": 0.85, "along_x_y_and_z_at_300_k_w_per_m_k": [0.853, 0.861, 0.836], "by_temperature_w_per_m_k": {"100 K": 0.453, "150 K": 0.607, "200 K": 0.717, "250 K": 0.795, "300 K": 0.85, "400 K": 0.918, "500 K": 0.955, "600 K": 0.978}}, "dielectric_response": {"method": "Perturbation theory in r²SCAN+rVV10 by our DFT code, on a shifted 2×2×2 mesh, with the ions' part from the harmonic modes at Γ. One soft mode can dominate that part in a cell.", "known_error": "These weren't themselves checked against measurements. In 356 oxide cells both constants were a median 2% above those of a method in VASP, whose static constant erred by about 25% against measured oxides. That one was 1.6 to 1.8 times too high for five of nine films with much La or Zr, and only 0.4 to 0.6 of the four highest measured constants, those of Nb₂O₅, SrTa₂O₆, LaLuO₃ and a bismuth borate.", "electronic_dielectric_constant": 4.41, "static_dielectric_constant": 15.1, "mean_born_charges_e": {"Ga": 3.13, "In": 3.42, "O": -2.1, "Sn": 4.11}}, "run_times": ["r²SCAN+rVV10 relaxation, perturbation theory with a field and Allen–Feldman sums in our DFT code (99 atoms): 718 s on 16 vCPUs (AMD EPYC)."]}